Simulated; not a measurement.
{"formula": "Sc3NiSi2", "space_group": "Pnma", "property": "relaxed structure and formation energy", "method": {"name": "r²SCAN", "program": "dft", "known_error": "On alloys and other crystals with few anions or none in our tests, it missed measured formation enthalpies by 0.05 eV per atom and volumes by 1.5% on average. Its competing phases and elements may have used any of our builds. Put on one zero, their energies agreed within 0.13 meV per atom in nine of ten, but about one magnetic run in fifty ended in another state."}, "notes": ["A learned potential took the relaxation's first steps, and DFT finished it. No distortion of lower symmetry was looked for, except any that an order of spins or orbitals brings, so the crystal may be unstable against one.", "The hull is built from a list of measured and predicted phases of these elements, in the same method. Most of those were relaxed by a learned potential and then loosely by DFT, which in a few left the potential's cell as it was.", "In our tests the cohesive energies of 22 transition metals missed by 0.4 eV per atom on average, and a compound carries its elements' errors in proportion.", "The states at the Fermi level are averaged over about 0.1 eV.", "A label such as Sc1 counts that element's sites, in the structure's order.", "The formation energy is relative to hcp Sc (ferromagnetic in r²SCAN, unlike the real metal; the moments lower that metal by about 40 meV per Sc atom), ferromagnetic fcc Ni and diamond Si.", "Our list of phases has no other structure of this formula, so none was compared."], "structure": {"cell": {"a": 10.597, "b": 3.934, "c": 10.406}, "sites": [["Sc", "4c", 0.0563, 0.25, 0.1225], ["Sc", "4c", 0.2174, 0.25, 0.8032], ["Sc", "4c", 0.3798, 0.25, 0.0613], ["Ni", "4c", 0.1299, 0.25, 0.363], ["Si", "4c", 0.3049, 0.25, 0.4988], ["Si", "4c", 0.4799, 0.25, 0.812]], "relaxed_in": "r²SCAN", "before_relaxation": {"source": "a calculated one from the Alexandria database", "space_group": "Pnma", "cell": {"a": 10.632, "b": 3.964, "c": 10.338}, "sites": [["Sc", "4c", 0.0543, 0.25, 0.1229], ["Sc", "4c", 0.2169, 0.25, 0.8045], ["Sc", "4c", 0.3779, 0.25, 0.0638], ["Ni", "4c", 0.1285, 0.25, 0.3662], ["Si", "4c", 0.3063, 0.25, 0.5017], ["Si", "4c", 0.4811, 0.25, 0.8124]]}}, "values": {"formation_energy_eV_per_atom": -0.8, "energy_above_hull_meV_per_atom": 28, "cohesive_energy_eV_per_atom": 5.14, "band_gap_eV": 0.0, "states_at_fermi_level_per_eV_per_atom": 0.52, "unenhanced_sommerfeld_coefficient_mJ_per_K2_per_mol_of_atoms": 1.22, "density_g_per_cm3": 3.82, "volume_Å3_per_atom": 18.08, "magnetic_order": "none", "dimensions_of_bonding": 3, "is_polar": false, "nearest_neighbours_Å": {"Ni–Si": 2.33, "Sc–Ni": 2.62}, "neighbours": {"Sc1": "1 Ni at 2.62 Å, 5 Si (2 at 2.77, 2 at 2.81 and 1 at 2.95 Å) and 9 Sc at 3.43 to 3.78 Å", "Sc2": "2 Ni at 2.62 Å, 5 Si (4 at 2.78 to 2.84 and 1 at 3.30 Å) and 8 Sc at 3.19 to 3.74 Å", "Sc3": "3 Ni (1 at 2.76 and 2 at 2.85 Å), 5 Si (3 at 2.80 and 2 at 2.85 Å) and 6 Sc at 3.19 to 3.49 Å", "Ni": "3 Si (1 at 2.33 and 2 at 2.35 Å) and 6 Sc (3 at 2.62, 1 at 2.76 and 2 at 2.85 Å)", "Si1": "1 Ni at 2.33 Å and 8 Sc at 2.77 to 3.30 Å", "Si2": "2 Ni at 2.35 Å (114° apart) and 7 Sc at 2.78 to 2.81 Å"}, "shortest_distances_of_other_pairs_Å": {"Si–Si": 3.75, "Ni–Ni": 3.93}, "lowest_mixture_of_other_formulas": [{"formula": "Sc5Si3", "space_group": "P6_3/mcm", "share_of_atoms": 0.571, "formation_energy_eV_per_atom": -0.81, "structure_is_from": "the Materials Project"}, {"formula": "ScNiSi", "space_group": "Pnma", "share_of_atoms": 0.286, "formation_energy_eV_per_atom": -0.909, "structure_is_from": "the Materials Project"}, {"formula": "Sc2Ni3Si", "space_group": "P6_3/mmc", "share_of_atoms": 0.143, "formation_energy_eV_per_atom": -0.735, "structure_is_by_analogy": true}], "energy_above_that_mixture_meV_per_atom": 28}, "notes_on_the_results": {"notes": ["The relaxed crystal is itself among the listed phases, one from Alexandria.", "No lower state came from starting with parallel or opposed spins. The first, coarse run had moments, which died in the relaxation."]}, "run_times": {"relaxation_and_ground_state": ["The learned potential PET-OMat, first guess at the structure, which DFT may not use (24 atoms): 8 s on 4 vCPUs (Intel Xeon).", "r²SCAN single point, 14 runs: from 28 s (24 atoms, 84 k-points, light settings) to 3.1 min (48 atoms, 48 k-points, spin-polarised, light settings) on 4 vCPUs, summing to 19 min.", "r²SCAN relaxation (24 atoms, 90 k-points, spin-polarised, 6 steps): 41 s on 16 vCPUs (AMD EPYC).", "r²SCAN single point with band energies (24 atoms, 108 k-points, bands at 129 k-points): 3 s on one H100 GPU.", "Together these used 87 vCPU-minutes and 3 s of an H100."]}}